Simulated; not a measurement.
{"formula": "CaCr4C4", "space_group": "I4/m", "property": "relaxed structure and formation energy", "method": {"name": "r²SCAN", "program": "dft", "known_error": "On magnetic metals in our tests, it missed measured formation enthalpies by 0.08 eV per atom and volumes by 2% on average. Its competing phases and elements may have used any of our builds. Put on one zero, their energies agreed within 0.13 meV per atom in nine of ten, but about one magnetic run in fifty ended in another state."}, "notes": ["A learned potential took the relaxation's first steps, and DFT finished it. No distortion of lower symmetry was looked for, except any that an order of spins or orbitals brings, so the crystal may be unstable against one.", "The hull is built from a list of measured and predicted phases of these elements, in the same method. Most of those were relaxed by a learned potential and then loosely by DFT, which in a few left the potential's cell as it was.", "In our tests the cohesive energies of 22 transition metals missed by 0.4 eV per atom on average, and a compound carries its elements' errors in proportion.", "The states at the Fermi level are averaged over about 0.1 eV.", "Our list of phases has no other structure of this formula, so none was compared.", "r²SCAN puts the magnetic metals Cr, Fe and Co too low in energy beside many of their compounds, so one that has been made can seem unstable, most of all where that element is among its competing phases. In our tests, the formation energies of CoSb, Co₂P, Zr₂Co, HfCo₂, FeGe, FeSi and Cr₃Si lay about 0.1 to 0.2 eV per atom above measured ones, but those of Pt's alloys with Cr or Fe (CrPt₃, FePt, FePt₃ and Fe₃Pt) lay about as far below.", "r²SCAN can give a metal moments that are too large, or that the real one lacks, and can choose the wrong order."], "values": {"formation_energy_eV_per_atom": -0.07, "energy_above_hull_meV_per_atom": 11, "cohesive_energy_eV_per_atom": 5.24, "band_gap_eV": 0.0, "states_at_fermi_level_per_eV_per_atom": 0.36, "unenhanced_sommerfeld_coefficient_mJ_per_K2_per_mol_of_atoms": 0.85, "density_g_per_cm3": 5.06, "volume_Å3_per_atom": 10.79, "magnetic_order": "ferromagnetic", "kind_of_order_is_decided_in_this_method": true, "net_moment_μB_per_formula_unit": 2.97, "dimensions_of_bonding": 3, "is_polar": false, "nearest_neighbours_Å": {"Cr–C": 1.89, "Ca–C": 2.66}, "neighbours": {"Ca": "8 C at 2.66 Å and 12 Cr (4 at 3.11 and 8 at 3.15 Å) [CaC₈ cube]", "Cr": "4 C (1 at 1.89, 1 at 1.93 and 2 at 1.95 Å), 6 Cr (2 at 2.66 and 4 at 2.92 Å) and 3 Ca (1 at 3.11 and 2 at 3.15 Å)", "C": "4 Cr (1 at 1.89, 1 at 1.93 and 2 at 1.95 Å) and 2 Ca at 2.66 Å"}, "shortest_distances_of_other_pairs_Å": {"Ca–Ca": 3.3}, "lowest_mixture_of_other_formulas": [{"formula": "Cr3C2", "space_group": "Pnma", "share_of_atoms": 0.694, "formation_energy_eV_per_atom": -0.004, "structure_is_from": "the Materials Project"}, {"formula": "Ca2C3", "space_group": "C2/m", "share_of_atoms": 0.278, "formation_energy_eV_per_atom": -0.28, "structure_is_from": "our own calculations"}, {"formula": "Cr", "share_of_atoms": 0.028}], "energy_above_that_mixture_meV_per_atom": 11}, "structure": {"cell": {"a": 7.666, "c": 3.305}, "sites": [["Ca", "2a", 0, 0, 0], ["Cr", "8h", 0.1767, 0.3647, 0], ["C", "8h", 0.2465, 0.6007, 0]], "relaxed_in": "r²SCAN", "before_relaxation": {"source": "a calculated one, made by putting other elements into a structure from the Materials Project or the Crystallography Open Database and relaxing it with the learned potential PET-OMat", "space_group": "I4/m", "cell": {"a": 7.722, "c": 3.273}, "sites": [["Ca", "2a", 0, 0, 0], ["Cr", "8h", 0.1784, 0.3658, 0], ["C", "8h", 0.2488, 0.6011, 0]]}}, "notes_on_the_results": {"notes": ["Through its 8 C, Ca shares faces with 2 Ca, edges with 12 Cr, and corners with 8 Cr. Through its 4 C, Cr shares edges with 3 Ca and 2 Cr, and corners with 2 Ca and 8 Cr (Cr–C–Cr 99 to 169°).", "The formation energy is relative to fcc Ca, antiferromagnetic bcc Cr and graphite."]}, "run_times": {"relaxation_and_ground_state": ["r²SCAN single point, 7 runs (9 atoms): from 10 s (768 k-points, spin-polarised, light settings) to 25 s (1,296 k-points, spin-polarised) on 4 vCPUs, summing to 1.7 min.", "r²SCAN single point, 15 runs (spin-polarised): from 6 s (9 atoms, 648 k-points, light settings) to 47 s (18 atoms, 324 k-points, light settings) on 16 vCPUs (AMD EPYC), summing to 4.5 min.", "r²SCAN single point (36 atoms, 192 k-points, spin-polarised, light settings): 4 s on one H100 GPU.", "r²SCAN relaxation, 7 runs (spin-polarised): from 10 s (9 atoms, 375 k-points, 6 steps) to 36 s (9 atoms, 375 k-points, 9 steps) on 16 vCPUs (AMD EPYC), summing to 2.5 min.", "r²SCAN single point (9 atoms, 648 k-points, spin-polarised, light settings): 44 s on 16 vCPUs (AMD EPYC).", "r²SCAN single point with band energies (9 atoms, 1,296 k-points, bands at 317 k-points, spin-polarised): 3 s on one H100 GPU.", "Together these used 2.2 vCPU-hours and 8 s of an H100."]}}